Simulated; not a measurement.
{"formula": "SrCuAs", "space_group": "P6_3/mmc", "property": "point defect", "of": {"defect": "Cu on Sr's site"}, "method": {"name": "r²SCAN supercell at one k-point, searched from several starting structures in PBEsol, corrected for its size, and set against HSE06's band edges", "program": "VASP 6.6.1, with our DFT code for the band edges and the permittivity, and pydefect 0.10.1 for the correction", "known_error": "This sort of defect wasn't checked systematically, but donors' levels deeper than 0.1 eV were 0.4 eV from measured ones on average, and anion vacancies' 0.6 eV; formation energies were 0.5 eV off for Schottky and Frenkel pairs, nearly all in halides, and a like calculation of neutral oxygen vacancies was 0.8 eV off."}, "notes": ["Charges from +1 to −3 were calculated, in a supercell of 48 atoms whose images lie 11.2 Å apart. There, at one mean-value k-point, away from Γ, VASP relaxed 17 defect structures with PBEsol, and then, with r²SCAN, the best at each charge that the defect held. A relaxation stops, often at its first step in the second functional, once it is predicted to gain under 4 meV more in the first or 8 meV in the second, and that gain is counted. One that runs out of steps may have up to 50 meV left. The size correction (after Kumagai and Oba) uses a static permittivity of 16.5 to 19.2 by axis.", "Where Cu has a partly filled d or f shell, its levels are less sure, since r²SCAN misplaces such a shell."], "caution": "Some of these results are doubtful; see the notes after them.", "values": {"host_band_gap_eV": 0.54, "stable_charges": [0, -1], "transition_levels": [{"charges": "0/-1", "above_valence_band_eV": 0.01, "below_conduction_band_eV": 0.53, "kind": "shallow acceptor"}], "formation_energy_with_fermi_level_at_valence_band_top_eV": {"0": 1.11, "-1": 1.12}, "formation_energy_with_fermi_level_in_mid_gap_eV": 0.85, "growth_for_these_energies": {"favours_the_defect": "most", "chemical_potentials_from_elements_at_0_K_eV": {"Cu": 0.0, "Sr": -2.62}, "in_equilibrium_with": ["elemental Cu", "solid SrCu₂As₂ (structure by analogy)"]}, "opposite_growth": {"chemical_potentials_from_elements_at_0_K_eV": {"Cu": 0.0, "Sr": -1.07}, "in_equilibrium_with": ["elemental Cu", "solid Sr₃As₂ (structure by analogy)"], "adds_to_formation_energy_eV": 1.55}}, "structure": {"cell": {"a": 4.248, "c": 8.566}, "sites": [["Sr", "2a", 0, 0, 0], ["Cu", "2c", "1/3", "2/3", 0.25], ["As", "2d", "1/3", "2/3", 0.75]], "relaxed_in": "r²SCAN", "starting_structure": "a calculated one from the Materials Project"}, "ground_state": {"method": "r²SCAN", "program": "our DFT code", "energy_above_hull_meV_per_atom": 0, "magnetic_order": "none"}, "notes_on_the_results": {"notes": ["Aligned by the mean electrostatic potential, HSE06's valence-band top lies 0.31 eV below r²SCAN's, and its conduction-band bottom 0.13 eV above r²SCAN's, whose gap is 0.10 eV with the supercell's settings. Unless it is said below, a deep level stays put while those edges move, so its depth changes by that edge's shift.", "The level (0/−1) is shallow: no deeper state of its hole was found by a search that began in PBEsol, and a hydrogen-like model with a calculated band mass of 0.22 free-electron masses binds it by under 0.01 eV.", "At a charge of −1, it has 2 As at 2.46 Å, 2 Cu at 2.53 Å and 5 Sr at 3.00 to 4.47 Å, where Sr had 6 Cu at 3.26 Å, 6 As at 3.26 Å and 8 Sr at 4.25 to 4.28 Å (of which 3 Sr are now 5.00 to 5.53 Å away, 4 Cu are now 3.48 to 4.25 Å away and 4 As are now 3.55 to 4.36 Å away), and lies 1.4 Å off the site.", "With so narrow a gap in r²SCAN the bands are far from parabolic, so the band mass is rough, and so is a shallow level's depth. Only the nearest neighbours are listed, so longer bonds may be left out.", "The remaining notes are on the crystal's structure and ground state.", "In r²SCAN, a gap as narrow as this crystal's is often half the real one, or less."]}, "run_times": {"this_property": ["Our DFT code, r²SCAN single point (6 atoms, 81 k-points): 6 s on 4 vCPUs (AMD EPYC).", "Our DFT code, HSE06 single point with band energies, 2 runs (6 atoms, 196 k-points): 44 s (bands at 3 k-points) and 57 s (bands at 1 k-point) on 16 vCPUs (AMD EPYC).", "Our DFT code, r²SCAN single point with band energies (6 atoms, 196 k-points, bands at 4 k-points): 8 s on 4 vCPUs (AMD EPYC).", "Our DFT code, r²SCAN DFPT Γ-point phonons, permittivity and Born charges with their ground state (6 atoms, 405 k-points, further k-points of its own for the field's response): 66 s on 16 vCPUs (AMD EPYC).", "pydefect, finite-size charge corrections, 15 runs: 2 s each on 4 vCPUs, summing to 30 s.", "Its runs, timed or not, include those on the perfect crystal, and any on an element, but not those behind its hull of competing phases."]}}